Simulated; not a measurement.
{"formula": "SmTiO3Cl", "space_group": "C2/m", "property": "Seebeck coefficient against doping and temperature", "of": {"carriers": "holes"}, "method": {"name": "Boltzmann equation at a constant relaxation time, on HSE06's bands without spin–orbit coupling, as our own script fitted them to its levels and r²SCAN's", "program": "Our DFT code and BoltzTraP2 26.3.1", "known_error": "In our only tests with gaps over 1 eV in r²SCAN, on three oxides and TiCoSb, whose gaps reach 2.2 eV, it fell short of all 14 measured coefficients, typically by a third. Those tests were with spin–orbit coupling."}, "notes": ["BoltzTraP2 interpolated the bands from 284 k-points that symmetry leaves distinct, and misses further points near the edges by about 1 meV.", "Each mass is that of one parabolic band with as many holes and the same conductivity or Seebeck coefficient.", "The values without an axis are for grains of all orientations side by side. In so low a symmetry the axes are the conductivity's principal ones, which are found anew at each doping and temperature.", "While one sign of carrier conducts, the coefficient depends on how the relaxation time changes with energy, and not on its length. The second set of values has scattering in proportion to the density of states, which in doped crystals missed measurements by more, nearly always falling short, and sometimes had the wrong sign.", "Doping only moves the Fermi level in the static crystal's bands, which is crude at 10²¹ per cm³. Phonon drag and polarons are left out, and whether the crystal can be so doped or so heated isn't calculated.", "The remaining notes are on the crystal's structure and ground state.", "Sm is calculated as trivalent, with its 4f electrons held in the core, so their moment and levels are left out. Its PAW file is pslibrary's, regenerated with an added f projector that was set by agreement with VASP.", "Sm's empty 4f level may really lie below the conduction band, and narrow the gap.", "The gap in r²SCAN is usually too narrow, unless a real 4f level lies inside it."], "caution": "Some of these results are doubtful; see the notes after them.", "values": {"net_doping_per_cm3": [1e+18, 1e+19, 1e+20, 1e+21], "seebeck_coefficient_microvolt_per_K": {"300 K": [754, 556, 359, 170], "600 K": [818, 619, 421, 223], "900 K": [850, 652, 453, 255]}, "seebeck_coefficient_with_scattering_by_density_of_states_microvolt_per_K": {"300 K": [669, 472, 279, 119], "600 K": [783, 585, 388, 200], "900 K": [831, 633, 435, 240]}, "seebeck_coefficient_by_axis_microvolt_per_K": {"best conducting": {"300 K": [764, 566, 369, 178], "600 K": [817, 619, 421, 221], "900 K": [842, 643, 445, 245]}, "second": {"300 K": [752, 554, 358, 176], "600 K": [843, 645, 447, 253], "900 K": [882, 684, 485, 288]}, "third": {"300 K": [739, 540, 343, 149], "600 K": [781, 583, 384, 182], "900 K": [810, 612, 413, 213]}}, "conductivity_over_relaxation_time_1e18_per_ohm_m_s": {"300 K": [0.0089, 0.089, 0.88, 7.9], "600 K": [0.0062, 0.062, 0.62, 5.8], "900 K": [0.0049, 0.049, 0.49, 4.6]}, "conductivity_over_relaxation_time_by_axis_1e18_per_ohm_m_s": {"best conducting": {"300 K": [0.012, 0.12, 1.2, 12], "600 K": [0.009, 0.09, 0.9, 8.5], "900 K": [0.0069, 0.069, 0.69, 6.6]}, "second": {"300 K": [0.0073, 0.073, 0.72, 6.4], "600 K": [0.0057, 0.057, 0.56, 5.4], "900 K": [0.0051, 0.051, 0.51, 5.0]}, "third": {"300 K": [0.007, 0.07, 0.69, 5.8], "600 K": [0.004, 0.04, 0.39, 3.5], "900 K": [0.0026, 0.026, 0.26, 2.3]}}, "fermi_level_below_the_valence_band_top_eV": {"300 K": [-0.16, -0.1, -0.04, 0.03], "600 K": [-0.38, -0.26, -0.14, -0.02], "900 K": [-0.62, -0.45, -0.27, -0.08]}, "conductivity_mass_in_electron_masses": {"300 K": [3.2, 3.2, 3.2, 3.5], "600 K": [4.5, 4.5, 4.6, 4.9], "900 K": [5.8, 5.8, 5.8, 6.1]}, "seebeck_mass_in_electron_masses": {"300 K": [7.5, 7.5, 7.5, 7.4], "600 K": [6.1, 6.2, 6.1, 5.9], "900 K": [5.3, 5.3, 5.3, 5.1]}, "highest_power_factor_over_relaxation_time_1e10_W_per_m_K2_s": {"300 K": 23, "600 K": 29, "900 K": 30}, "doping_at_that_power_factor_per_cm3": {"300 K": 9e+20, "600 K": 1e+21, "900 K": 1e+21}, "seebeck_coefficient_at_that_power_factor_microvolt_per_K": {"300 K": 176, "600 K": 223, "900 K": 255}, "gap_of_these_bands_eV": 4.98}, "structure": {"cell": {"a": 9.767, "b": 3.945, "c": 10.098, "beta": 106.68}, "sites": [["Sm", "4i", 0.22, 0, 0.2055], ["Ti", "4i", 0.3794, 0, 0.5659], ["O", "4i", 0.1682, 0, 0.4385], ["O", "4i", 0.3519, 0, 0.7408], ["O", "4i", 0.4235, 0, 0.3793], ["Cl", "4i", 0.1124, 0, 0.9033]], "relaxed_in": "r²SCAN", "starting_structure": "a measured one from the Crystallography Open Database"}, "ground_state": {"method": "r²SCAN", "program": "our DFT code", "energy_above_hull_meV_per_atom": 0, "magnetic_order_without_4f_moments": "none"}, "notes_on_the_results": {"notes": ["The bands are r²SCAN's, corrected by a fit to HSE06's own levels at 60 k-points. Near the edges the fit misses a point that is left out of it by about 5 meV, on average.", "The bands have a gap of 4.98 eV, against a gap of 3.76 eV in r²SCAN. The 4f electrons of Sm are held in the core. That leaves out their moments, which would scatter the carriers, and their levels, which may lie in the gap and trap them.", "Within 0.3 eV of their top, the valence bands have maxima at a point near k = (0.56, 0, −0.57) (2 valleys), at Γ (one valley, 0.02 eV lower), at a point near k = (0.26, 0.31, 0.32) (4 valleys, 0.13 eV lower) and at a point near k = (0.33, 0, −0.27) (2 valleys, 0.21 eV lower). Here k is in the reciprocal axes of the conventional cell. Valleys with a barrier of under 15 meV between them count as one.", "These bands leave out spin–orbit coupling, which our DFT code can't give with the PAW files that we made to hold 4f in the core. It would change the coefficient wherever it splits or moves a band's edge. In VASP's r²SCAN, the bands have a gap of 3.75 eV with it, and a gap of 3.76 eV without.", "The highest power factor is sought among the dopings of 10¹⁷ to 10²¹ per cm³ that give the coefficient the carriers' own sign, and leave the Fermi level within 0.5 eV of the gap. At 600 and 900 K it is still rising at one of those limits."]}, "run_times": {"this_property": ["Our DFT code, r²SCAN single point with band energies, 4 runs (12 atoms, 48 k-points): from 8 s (bands at 5 k-points) to 26 s (bands at 58 k-points) on 4 vCPUs (Intel Xeon), summing to 57 s.", "Our DFT code, r²SCAN single point with band energies (12 atoms, 48 k-points, bands at 243 k-points): 12 s on 16 vCPUs (AMD EPYC).", "Gaussian-process model of a hybrid's correction to the bands, 3 runs: 2 to 4 s each on 4 vCPUs (Intel Xeon), summing to 9 s.", "Our DFT code, HSE06 single point with band energies, 2 runs (12 atoms, 30 k-points, light settings): 2.2 min (bands at 20 k-points) and 2.7 min (bands at 28 k-points) on 16 vCPUs (AMD EPYC).", "BoltzTraP2, band interpolation and Boltzmann transport (12 atoms, 16 bands, 284 irreducible k-points): 8 s on 4 vCPUs (Intel Xeon).", "BoltzTraP2, band interpolation and search for valleys (12 atoms, 16 bands, 284 irreducible k-points): 4 s on 4 vCPUs (Intel Xeon).", "Together these used 87 vCPU-minutes."]}}